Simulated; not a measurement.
{"series": "Permittivity and gap: anatase TiO₂ with 2 Sc for Ti and 1 M for Ti in 16 formula units, in the lowest arrangement found, stress-free", "what_changes": "M", "about": "These values are gathered from the members' own records, and the series may have further members that aren't given here. A pair of members is compared in the methods that have both. The methods disagree on it if two put it in opposite orders, each by more than any stated margin, and it's otherwise too close to tell if one is within that margin. Signs are counted likewise. A percentage is null where the mean size is within the margin. Agreement between methods doesn't show that they're right.", "quantities": [{"quantity": "1000 over the mean static permittivity", "methods_and_checks": ["DFT in VASP at 0 K, in small ordered cells, from structures that the learned potential PET-MAD proposed. Each functional has its own relaxations. A ferroelectric cell's permittivity is that of one frozen domain. So a dopant or strain that makes it more polar can lower it here, and yet raise it at room temperature, by bringing the Curie point nearer. No such permittivity has a check against measurements. Of the checks against measurements that bear on such cells, r²SCAN+rVV10 passed 1 and missed 3, as the members' records say. It missed the check of changes with doping and alloying. A doped cell is one arrangement in one shape of cell, either of which can decide the sign of a change."], "agreement": {"margin": 0.3, "all methods": {"on_each_pair's_order": {"agree": 0, "disagree": 1}}}}, {"quantity": "the permittivity between fields of ±1 MV/cm along the most polarisable axis", "methods_and_checks": ["DFT in VASP at 0 K, in small ordered cells, from structures that the learned potential PET-MAD proposed. Each functional has its own relaxations. Of the checks against measurements that bear on such cells, r²SCAN+rVV10 passed none and missed 1, as the members' records say. A doped cell is one arrangement in one shape of cell, either of which can decide the sign of a change."], "agreement": {"margin": 1.7, "all methods": {"on_each_pair's_order": {"agree": 0, "disagree": 0, "too_close_to_tell": 1}}}}, {"quantity": "the gap, in eV", "methods_and_checks": ["DFT in VASP at 0 K, in small ordered cells, from structures that the learned potential PET-MAD proposed. Each functional has its own relaxations, but for the hybrids and any G₀W₀, which are on the r²SCAN+rVV10 structures. Of the checks against measurements that bear on such cells, HSE06 passed 1 and missed none, as the members' records say. A doped cell is one arrangement in one shape of cell, either of which can decide the sign of a change."], "agreement": {"margin": 0.02, "all methods": {"on_each_pair's_order": {"agree": 0, "disagree": 0, "too_close_to_tell": 1}}}}]}